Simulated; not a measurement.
{"formula": "C13H14O3S", "space_group": "P-1", "property": "relaxed structure and formation energy", "method": {"name": "r²SCAN+rVV10", "program": "dft", "known_error": "On molecular and organic crystals with hydrogen in our tests, none with a Hubbard U, it put 14 formation energies 0.1 eV per atom below their measured enthalpies, and made volumes 5% too small, on average. Its competing phases and elements may have used any of our builds. Put on one zero, their energies agreed within 0.13 meV per atom in nine of ten, but about one magnetic run in fifty ended in another state."}, "notes": ["The hull is built from a list of measured and predicted phases of these elements, in the same method. Most of those were relaxed by a learned potential and then loosely by DFT, which in a few left the potential's cell as it was.", "The formation energy leaves out zero-point energy, which matters with so much hydrogen.", "The cohesive energy is relative to free atoms, and not to free molecules.", "An organic compound can lie far above the hull and still keep, since its bonds change only over high barriers.", "The groups are judged by their atoms' distances, and leave out bonds to metals.", "A label such as C1 counts that element's sites, in the structure's order.", "The formation energy is relative to graphite, H₂ molecules, O₂ molecules and orthorhombic S₈.", "Our list of phases has no other structure of this formula, so none was compared.", "In a crystal of molecules, the gap in r²SCAN+rVV10 was typically 35 to 45% narrower than by G₀W₀ in our tests."], "structure": {"cell": {"a": 7.021, "b": 9.432, "c": 9.96, "alpha": 112.93, "beta": 94.37, "gamma": 104.04}, "sites": [["C", "2i", 0.0898, 0.2319, 0.4132], ["C", "2i", 0.1186, 0.2839, 0.6822], ["C", "2i", 0.1421, 0.345, 0.5758], ["C", "2i", 0.1782, 0.39, 0.8317], ["C", "2i", 0.1809, 0.3721, 0.9687], ["C", "2i", 0.2217, 0.5119, 0.6209], ["C", "2i", 0.2585, 0.555, 0.8726], ["C", "2i", 0.2616, 0.5232, 0.0804], ["C", "2i", 0.2737, 0.198, 0.3495], ["C", "2i", 0.2806, 0.6203, 0.7702], ["C", "2i", 0.2671, 0.087, 0.9105], ["C", "2i", 0.3088, 0.5841, 0.243], ["C", "2i", 0.3734, 0.1099, 0.4149], ["H", "2i", -0.0168, 0.1183, 0.397], ["H", "2i", 0.0184, 0.2831, 0.3495], ["H", "2i", 0.0534, 0.1558, 0.6482], ["H", "2i", 0.2304, 0.1221, 0.2296], ["H", "2i", 0.2364, 0.5591, 0.5374], ["H", "2i", 0.2403, 0.6791, 0.2964], ["H", "2i", 0.1986, 0.961, 0.8867], ["H", "2i", 0.2518, 0.4855, 0.2743], ["H", "2i", 0.2954, 0.0972, 0.8081], ["H", "2i", 0.3401, 0.7486, 0.8024], ["H", "2i", 0.3845, 0.3086, 0.3629], ["H", "2i", 0.3817, 0.9341, 0.5497], ["H", "2i", 0.4073, 0.1352, 0.9897], ["H", "2i", 0.4708, 0.6336, 0.2833], ["O", "2i", 0.2857, 0.0258, 0.4727], ["O", "2i", 0.3076, 0.6366, 0.0242], ["O", "2i", 0.4376, 0.8718, 0.5972], ["S", "2i", 0.0878, 0.1921, 0.9857]], "relaxed_in": "r²SCAN+rVV10", "before_relaxation": {"source": "a measured one from the Crystallography Open Database", "space_group": "P-1", "cell": {"a": 7.209, "b": 9.499, "c": 10.113, "alpha": 112.39, "beta": 93.54, "gamma": 103.58}, "sites": [["C", "2i", 0.0922, 0.2303, 0.4186], ["C", "2i", 0.1212, 0.2815, 0.6838], ["C", "2i", 0.1432, 0.342, 0.5781], ["C", "2i", 0.1777, 0.3866, 0.8299], ["C", "2i", 0.1816, 0.3696, 0.9665], ["C", "2i", 0.2186, 0.5063, 0.6201], ["C", "2i", 0.2521, 0.5479, 0.8665], ["C", "2i", 0.2565, 0.5166, 0.0721], ["C", "2i", 0.2704, 0.1957, 0.3523], ["C", "2i", 0.2733, 0.6127, 0.7648], ["C", "2i", 0.2744, 0.0921, 0.9208], ["C", "2i", 0.3029, 0.5789, 0.233], ["C", "2i", 0.3704, 0.1088, 0.416], ["H", "2i", 0.0007, 0.1293, 0.4074], ["H", "2i", 0.0264, 0.2778, 0.3648], ["H", "2i", 0.0688, 0.1711, 0.6572], ["H", "2i", 0.2303, 0.1319, 0.2465], ["H", "2i", 0.2326, 0.5459, 0.547], ["H", "2i", 0.241, 0.6633, 0.2769], ["H", "2i", 0.2426, 0.9893, 0.9278], ["H", "2i", 0.2549, 0.493, 0.264], ["H", "2i", 0.2754, 0.0756, 0.8191], ["H", "2i", 0.3225, 0.7237, 0.7924], ["H", "2i", 0.3634, 0.2973, 0.3664], ["H", "2i", 0.395, 0.917, 0.557], ["H", "2i", 0.4024, 0.1565, 0.9781], ["H", "2i", 0.4435, 0.6216, 0.264], ["O", "2i", 0.288, 0.0223, 0.4709], ["O", "2i", 0.2995, 0.6297, 0.0153], ["O", "2i", 0.4446, 0.8669, 0.5938], ["S", "2i", 0.0957, 0.1933, 0.9897]]}}, "values": {"formation_energy_eV_per_atom": -0.242, "energy_above_hull_meV_per_atom": 151, "cohesive_energy_eV_per_atom": 4.9, "band_gap_eV": 3.45, "gap_is_direct": false, "least_direct_gap_eV": 3.46, "density_g_per_cm3": 1.44, "volume_Å3_per_atom": 9.33, "magnetic_order": "none", "covalent_groups_of_non_metals_per_formula_unit": {"C13H14O3S": 1}, "dimensions_of_bonding": 0, "is_polar": false, "nearest_neighbours_Å": {"H–O": 1.01, "C–H": 1.08, "C–O": 1.23, "C–C": 1.37, "C–S": 1.74}, "neighbours": {"C1 and C9": "2 H at 1.09 to 1.10 Å (106 to 108° apart) and 2 C at 1.50 to 1.53 Å (C–C–C 112 to 114°)", "C2, C6 and C10": "1 H at 1.08 to 1.09 Å and 2 C at 1.38 to 1.41 Å (C–C–C 116 to 122°)", "C3": "3 C (1 at 1.39, 1 at 1.41 and 1 at 1.51 Å)", "C4": "3 C (1 at 1.39, 1 at 1.40 and 1 at 1.44 Å)", "C5": "2 C at 1.37 and 1.44 Å (107° apart) and 1 S at 1.74 Å", "C7 and C8": "1 O at 1.37 Å and 2 C at 1.37 to 1.47 Å", "C11": "3 H at 1.09 Å and 1 S at 1.82 Å", "C12": "3 H (2 at 1.09 and 1 at 1.10 Å) and 1 C at 1.47 Å", "C13": "2 O at 1.23 and 1.32 Å (123° apart) and 1 C at 1.50 Å", "H1, H2, H3, H4, H5, H6, H7, H8, H9, H10, H11, H13 and H14": "1 C at 1.08 to 1.10 Å", "H12": "1 O at 1.01 Å, facing 1 O at 1.58 Å (O–H···O 178°)", "O1": "1 C at 1.23 Å", "O2": "2 C at 1.37 Å (107° apart)", "O3": "1 H at 1.01 Å and 1 C at 1.32 Å", "S": "2 C at 1.74 and 1.82 Å (101° apart)"}, "lowest_mixture_of_other_formulas": [{"formula": "C", "share_of_atoms": 0.355}, {"formula": "CH4", "space_group": "I-43m", "share_of_atoms": 0.323, "formation_energy_eV_per_atom": -0.258, "structure_is_from": "the Materials Project"}, {"formula": "H2O", "space_group": "R-3", "share_of_atoms": 0.29, "formation_energy_eV_per_atom": -1.067, "structure_is_from": "the Materials Project"}, {"formula": "S", "share_of_atoms": 0.032}], "energy_above_that_mixture_meV_per_atom": 151}, "measured": ["Measured at 173 K: a = 7.209 Å, b = 9.499 Å, c = 10.113 Å, α = 112.39°, β = 93.54° and γ = 103.58° (Choi et al., Acta Crystallographica E, 2007; COD 2212749). The relaxed volume is 5.7% smaller. In the measured cell, the relaxed fractional coordinates put every atom but H within 0.11 Å of its measured place, and every H within 0.46 Å. A measured place of H is often rough, above all where it was found with X-rays, which hardly see H and put it too near the atom that it is bonded to."], "notes_on_the_results": {"notes": ["DFT reaches this structure both by itself and after a learned potential has taken the relaxation's first steps. No distortion of lower symmetry was looked for, except any that an order of spins or orbitals brings, so the crystal may be unstable against one.", "Its volume ends 6% smaller than in the measured structure from which it began. The calculation leaves out thermal and zero-point expansion.", "The strongest bonds, judged by their lengths, form separate C₁₃H₁₄O₃S groups, and the shortest contact between those is H–O at 1.58 Å. Between atoms other than H it is O–O at 2.60 Å.", "No moments survive from a start with parallel spins.", "The band gap is indirect, from a point near k = (0.17, 0.33, −0.04) to the zone-boundary point k = (0, 0.5, −0.5). The least direct gap lies at the zone-boundary point k = (0, 0.5, −0.5). Here k is in the reciprocal axes of the conventional cell."]}, "run_times": {"relaxation_and_ground_state": ["The learned potential PET-MAD, first guess at the structure, which DFT may not use (62 atoms): 50 s on 4 vCPUs (AMD EPYC).", "r²SCAN+rVV10 single point, 2 runs (62 atoms, spin-polarised): 17 s (18 k-points) and 18 s (24 k-points) on 16 vCPUs (Intel Xeon).", "r²SCAN+rVV10 relaxation, 5 runs (62 atoms): from 9 s (24 k-points, 2 steps) to 52 s (18 k-points, 16 steps) on 16 vCPUs, summing to 2.5 min.", "r²SCAN+rVV10 single point with band energies, 2 runs (62 atoms, 24 k-points): 21 s (bands at 22 k-points) and 42 s (bands at 77 k-points) on 16 vCPUs (Intel Xeon).", "Together these used 69 vCPU-minutes."]}}